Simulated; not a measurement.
{"formula": "Cs3Be2PaO6", "space_group": "P-3m1", "property": "effective masses", "method": {"name": "r²SCAN without spin–orbit coupling or phonons, as the bare bands' conductivity masses, averaged over each edge's carriers at 300 K", "program": "The DFT code and BoltzTraP2 26.3.1"}, "notes": ["A carrier's mass is the harmonic mean over directions.", "The distance to the next band is the least at one k-point, among the states within 0.1 eV of the edge.", "Values are capped at 50 mₑ. A heavier mass is only rough, and the interpolation's noise can make it far too light.", "In reality an actinide's 5f bands are much changed by spin–orbit coupling and by correlation, which are left out, so the figures for any edge that is made of them are only a rough guide.", "The remaining notes are on the crystal's structure and ground state.", "Few compounds of Pa have been made, so a missing competing phase is likelier than usual.", "Where empty 5f levels set the gap, that in r²SCAN can be far narrower than a hybrid functional's, and we haven't tested it against measurement."], "caution": "Some of these results are doubtful; see the notes after them.", "structure": {"cell": {"a": 5.804, "c": 7.653}, "sites": [["Cs", "1a", 0, 0, 0], ["Cs", "2d", "1/3", "2/3", 0.2312], ["Be", "2d", "1/3", "2/3", 0.6657], ["Pa", "1b", 0, 0, 0.5], ["O", "6i", 0.1779, 0.8221, 0.6674]], "relaxed_in": "r²SCAN", "starting_structure": "a calculated one from the Alexandria database"}, "values": {"electron_mass_mₑ": 1.4, "electron_masses_by_direction_mₑ": {"in the ab plane": 1.3, "along c": 1.6}, "electron_density_of_states_mass_mₑ": 1.3, "effective_density_of_conduction_states_at_300_K_per_cm3": 3.8e+19, "conduction_bottom_at": "A", "distance_to_the_next_conduction_band_eV": 0.37, "hole_mass_mₑ": 3.9, "hole_masses_by_direction_mₑ": {"in the ab plane": 2.6, "along c": "over 50"}, "hole_density_of_states_mass_mₑ": 5.5, "effective_density_of_valence_states_at_300_K_per_cm3": 3.2e+20, "valence_top_at": "Γ", "distance_to_the_next_valence_band_eV": 0.28}, "ground_state": {"method": "r²SCAN", "program": "dft", "energy_above_hull_meV_per_atom": 14, "magnetic_order": "none"}, "notes_on_the_results": {"notes": ["The valence band comes within 0.02 eV of its top at A too.", "Holes, whose edge lies at Γ: 2.60 mₑ in the ab plane and 2800 along c, with a harmonic mean of 3.90. Their band comes within 0.02 eV of that edge at A, where the gap counts as direct. Their density-of-states mass, with all bands and valleys, is 5.50 mₑ. At the edge's own wavevector, the next band lies 0.55 eV lower. Among the states within 0.1 eV of the edge, that vertical distance falls to about 0.28 eV.", "HSE06 puts the conduction bottom at Γ, so the electrons' masses may differ from these."], "on_the_method": {"known_error": "We have no test on bands as narrow as its holes', whose masses depend strongly on the functional, and whose real carriers often hop as small polarons."}}, "run_times": {"this_property": ["r²SCAN single point with band energies, 2 runs (12 atoms, 48 k-points): 5 s (bands at 38 k-points) and 7 s (bands at 34 k-points) on 4 vCPUs (AMD EPYC).", "r²SCAN single point with band energies, 3 runs (12 atoms, 48 k-points): from 4 s (bands at 172 k-points) to 8 s (bands at 320 k-points) on 16 vCPUs, summing to 18 s.", "BoltzTraP2, band interpolation and Boltzmann transport (12 atoms, 5 bands, 216 irreducible k-points): 4 s on 4 vCPUs (Intel Xeon).", "Together these used 5.9 vCPU-minutes."]}}